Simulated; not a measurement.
{"formula": "CaY5As6", "space_group": "C2/m", "property": "Bader charges", "method": {"name": "r²SCAN+rVV10, with Bader's analysis of the density", "program": "our DFT code", "known_error": "In our tests on over 100 crystals, our DFT code's and VASP's mean charges of an element differed by 0.01 e in the median, and by about 0.3 e at most, in perchlorates, where our DFT code's match a calculation with all the electrons."}, "notes": ["A Bader charge is not an oxidation state: in a salt it's usually smaller, and in an alloy it also counts how the atoms share the space.", "Our own script averages the atoms' charges, and gives any maximum of the density on a bond between two like atoms of a non-metal or metalloid to those atoms.", "Electrons between the atoms, as in an electride, count as an atom's unless the density has a maximum there."], "structure": {"cell": {"a": 7.141, "b": 12.364, "c": 7.129, "beta": 109.49}, "sites": [["Ca", "2a", 0, 0, 0], ["Y", "2d", 0, 0.5, 0.5], ["Y", "4g", 0, 0.3329, 0], ["Y", "4h", 0, 0.1653, 0.5], ["As", "4i", 0.2544, 0, 0.7474], ["As", "8j", 0.2463, 0.3307, 0.7474]], "relaxed_in": "r²SCAN+rVV10", "starting_structure": "a calculated one from the Alexandria database"}, "values": {"mean_charges_e": {"Ca": 1.42, "Y": 1.82, "As": -1.75}, "mean_basin_volumes_Å3": {"Ca": 13.6, "Y": 15.6, "As": 34.2}}, "ground_state": {"method": "r²SCAN+rVV10", "program": "our DFT code", "energy_above_hull_meV_per_atom": 33, "magnetic_order": "none"}, "run_times": {"this_property": ["Our DFT code, r²SCAN+rVV10 single point with Bader charges (12 atoms, 288 k-points): 19 s on 16 vCPUs (AMD EPYC)."]}}